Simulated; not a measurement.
{"material": "amorphous GeO₂ on Si₃Ge", "family": "amorphous insulators on silicon, germanium and other cubic channels", "design": {"channel": "Si3Ge", "host": "Ge", "guest": null, "share": 0.3, "nitrogen": 0}, "what": "one periodic stack of amorphous GeO₂ and Si₃Ge(001), with two interfaces", "formula": "Ge67O102Si64", "method": "A stack is periodic, with two abrupt interfaces on Si₃Ge(001), and has no native oxide, interlayer, hydrogen or fixed charge. The insulator has just enough extra anions to take the electrons of the faces' cut bonds. The channel is an unstrained, ordered cell of eight atoms, and not a random alloy. The insulator was melted and quenched between the faces by the learned potential PET-MAD, with every mass set to 25 u, under restraints that keep the channel whole, its back bonds free of anions, the anions apart and the film unpolarised. Then r²SCAN relaxed it for up to about eight steps at one k-point, with the channel's inner planes held, and lined up the two sides by the potentials at their atoms. The insulator's edges are medians over 6 cells of the glass alone, which PET-MAD quenched and r²SCAN relaxed. They are from PBE0 with 1/ε∞ of exact exchange, in one snapshot of PET-MAD's zero-point and 300 K vibrations. The channel's edges are HSE06's at r²SCAN's lattice, with the valence edge raised as spin–orbit coupling raises r²SCAN's. The code is our DFT code, but for the channel's lattice and spin–orbit shift and the glass's ε∞, which are VASP's.", "check_against_measurements": {"summary": "This method failed its check, against internal photoemission from one group on 12 channels and photoemission from seven groups on silicon. Between channels, a change in the insulator's conduction edge over the channel's valence edge was 0.68 eV off (root mean square), where 0.5 was allowed and predicting no change gives 0.70. A change of insulator was 0.69 eV off for electrons, against 0.64, and 0.87 for holes, against 0.92. Without silica, both were about twice as far off as predicting no change. Against internal photoemission, the conduction edges of insulators other than silica lay 0.5 eV too low on silicon, on average, and 0.5 eV too high on germanium. Barriers for holes were 0.7 eV too high on average, and Al₂O₃'s and HfO₂'s on silicon 0.9 to 2.3 eV too high. Nine of the alloy channels weren't compared, SiGe among them. The channel's gap, which the barrier for electrons subtracts, is unchecked, as are the density, the permittivity and the bonds.", "properties": {}}, "caveats": ["The potential feels no long-range field, and it sets where the ions near the interface end up, and so the interface's dipole. Melting eight pairs again in r²SCAN moved their mean barriers by up to 0.7 eV, and the standard errors leave that out.", "A stack has a gap if r²SCAN gives it over 0.3 eV at its one k-point. The others are averaged in, and the mean is unsound if they are the majority.", "By our own rule, a cell is partly crystallised if its cations' strongest Bragg peak is over half a perfect crystal's. Glassy ones have 0.15 to 0.4 of it, and some lie between.", "The hybrid's gaps of these glasses can miss those of real films by about 2 eV either way. Silica's is 9.9 eV against a measured 8.9 (Afanas'ev and Stesmans, 2000)."], "this_stack": {"electron_barrier_ev": 0.931, "hole_barrier_ev": 4.798, "r2scan_gap_at_one_k_point_ev": 0.031}, "mean_of_all_stacks": {"electron_barrier_ev": 1.039, "hole_barrier_ev": 4.691, "percent_with_a_gap": 50.0}, "partly_crystallised": false, "strongest_bragg_peak_of_the_cations": 0.231, "mean_atom_of_the_channel_faces": {"bonds_to_insulator_anions": 2.25, "bonds_to_insulator_cations": 0.0, "bonds_along_the_face": 0.0, "share_with_under_four_bonds": 0.0}, "largest_force_left_ev_angstrom": 0.919, "quench_ps": 14.4, "structure_from_learned_potential": {"lattice_angstrom": [[10.99, 0.0, 0.0], [0.0, 10.99, 0.0], [0.0, 0.0, 33.63]], "sites_fractional": [["Si", 0.9956, 0.0058, 0.4165], ["Si", 0.2032, 0.2264, 0.4112], ["Si", 0.0242, 0.5325, 0.4035], ["Si", 0.2419, 0.7272, 0.4021], ["Si", 0.5111, 0.0802, 0.432], ["Si", 0.7456, 0.2362, 0.4142], ["Si", 0.4916, 0.5103, 0.405], ["Si", 0.7843, 0.7896, 0.4112], ["Ge", 0.1199, 0.3738, 0.3665], ["Si", 0.3785, 0.13, 0.3749], ["Ge", 0.1225, 0.8824, 0.3717], ["Si", 0.3803, 0.6289, 0.3606], ["Ge", 0.6245, 0.3698, 0.3714], ["Si", 0.8776, 0.1265, 0.3705], ["Ge", 0.6213, 0.8795, 0.3714], ["Si", 0.8746, 0.6389, 0.3673], ["Si", 0.995, 0.2478, 0.3269], ["Ge", 0.2557, 0.0022, 0.3299], ["Si", 0.0037, 0.7564, 0.327], ["Ge", 0.2503, 0.4972, 0.325], ["Si", 0.4976, 0.2493, 0.3289], ["Ge", 0.7505, 0.0024, 0.3285], ["Si", 0.5068, 0.7571, 0.3256], ["Ge", 0.7502, 0.501, 0.3288], ["Si", 0.1236, 0.1264, 0.2859], ["Si", 0.3764, 0.3736, 0.2859], ["Si", 0.1236, 0.6264, 0.2859], ["Si", 0.3764, 0.8736, 0.2859], ["Si", 0.6236, 0.1264, 0.2859], ["Si", 0.8764, 0.3736, 0.2859], ["Si", 0.6236, 0.6264, 0.2859], ["Si", 0.8764, 0.8736, 0.2859], ["Si", 0.9986, 0.0014, 0.246], ["Si", 0.2514, 0.2486, 0.246], ["Si", 0.9986, 0.5014, 0.246], ["Si", 0.2514, 0.7486, 0.246], ["Si", 0.4986, 0.0014, 0.246], ["Si", 0.7514, 0.2486, 0.246], ["Si", 0.4986, 0.5014, 0.246], ["Si", 0.7514, 0.7486, 0.246], ["Ge", 0.1236, 0.3736, 0.2052], ["Si", 0.3764, 0.1264, 0.2052], ["Ge", 0.1236, 0.8736, 0.2052], ["Si", 0.3764, 0.6264, 0.2052], ["Ge", 0.6236, 0.3736, 0.2052], ["Si", 0.8764, 0.1264, 0.2052], ["Ge", 0.6236, 0.8736, 0.2052], ["Si", 0.8764, 0.6264, 0.2052], ["Si", 0.9986, 0.2486, 0.1634], ["Ge", 0.2514, 0.0014, 0.1634], ["Si", 0.9986, 0.7486, 0.1634], ["Ge", 0.2514, 0.5014, 0.1634], ["Si", 0.4986, 0.2486, 0.1634], ["Ge", 0.7514, 0.0014, 0.1634], ["Si", 0.4986, 0.7486, 0.1634], ["Ge", 0.7514, 0.5014, 0.1634], ["Si", 0.1236, 0.1264, 0.1226], ["Si", 0.3764, 0.3736, 0.1226], ["Si", 0.1236, 0.6264, 0.1226], ["Si", 0.3764, 0.8736, 0.1226], ["Si", 0.6236, 0.1264, 0.1226], ["Si", 0.8764, 0.3736, 0.1226], ["Si", 0.6236, 0.6264, 0.1226], ["Si", 0.8764, 0.8736, 0.1226], ["Si", 0.0054, 0.9961, 0.0811], ["Si", 0.2595, 0.2415, 0.0816], ["Si", 0.9964, 0.4972, 0.0821], ["Si", 0.2454, 0.7555, 0.0828], ["Si", 0.5004, 0.0026, 0.0831], ["Si", 0.7496, 0.2565, 0.0809], ["Si", 0.5019, 0.4948, 0.0825], ["Si", 0.7567, 0.7444, 0.0852], ["Ge", 0.1205, 0.3605, 0.0439], ["Si", 0.3986, 0.1328, 0.039], ["Ge", 0.1319, 0.8756, 0.0347], ["Si", 0.3792, 0.6314, 0.048], ["Ge", 0.6128, 0.369, 0.0344], ["Si", 0.8868, 0.1343, 0.0447], ["Ge", 0.6295, 0.8678, 0.0477], ["Si", 0.8723, 0.6266, 0.0419], ["Si", 0.0385, 0.2089, 0.0002], ["Ge", 0.2911, 0.9956, 0.9933], ["Si", 0.0224, 0.7137, 0.9999], ["Ge", 0.2394, 0.5125, 0.011], ["Si", 0.5696, 0.2061, 0.9826], ["Ge", 0.7577, 0.0006, 0.0093], ["Si", 0.493, 0.76, 0.0073], ["Ge", 0.7039, 0.5536, 0.997], ["O", 0.7448, 0.5001, 0.4945], ["Ge", 0.8823, 0.4268, 0.4829], ["Ge", 0.6037, 0.3356, 0.5744], ["O", 0.7428, 0.2718, 0.5904], ["Ge", 0.3637, 0.8736, 0.4735], ["O", 0.956, 0.3662, 0.6061], ["O", 0.3318, 0.527, 0.8886], ["O", 0.224, 0.3326, 0.586], ["O", 0.0162, 0.3546, 0.6839], ["O", 0.9761, 0.5297, 0.5216], ["O", 0.5878, 0.6664, 0.9847], ["O", 0.165, 0.8616, 0.8196], ["O", 0.6044, 0.055, 0.8032], ["O", 0.9753, 0.2702, 0.9608], ["Ge", 0.2857, 0.8133, 0.7906], ["O", 0.6696, 0.9325, 0.6528], ["O", 0.5722, 0.3651, 0.8893], ["O", 0.387, 0.3902, 0.5088], ["Ge", 0.1375, 0.4568, 0.6024], ["O", 0.9798, 0.4862, 0.4467], ["O", 0.4195, 0.6373, 0.5814], ["O", 0.6465, 0.7533, 0.8054], ["Ge", 0.8413, 0.8659, 0.7422], ["O", 0.6203, 0.0694, 0.9897], ["O", 0.5674, 0.5927, 0.4365], ["O", 0.2425, 0.9745, 0.4731], ["O", 0.8972, 0.6139, 0.879], ["O", 0.2215, 0.2703, 0.8228], ["Ge", 0.644, 0.0022, 0.8512], ["O", 0.7591, 0.3732, 0.6705], ["Ge", 0.885, 0.2784, 0.5657], ["O", 0.6838, 0.8295, 0.726], ["O", 0.078, 0.7702, 0.4926], ["O", 0.3107, 0.0253, 0.9401], ["O", 0.8507, 0.0141, 0.7582], ["O", 0.8915, 0.38, 0.7553], ["O", 0.0234, 0.8726, 0.8962], ["Ge", 0.4773, 0.6536, 0.697], ["Ge", 0.7444, 0.8345, 0.6186], ["Ge", 0.5764, 0.452, 0.8466], ["O", 0.0423, 0.2554, 0.8774], ["Ge", 0.2421, 0.4314, 0.92], ["O", 0.6287, 0.4921, 0.5801], ["Ge", 0.4548, 0.2461, 0.5064], ["O", 0.8037, 0.2217, 0.812], ["O", 0.4664, 0.2181, 0.9484], ["Ge", 0.3375, 0.2198, 0.5846], ["O", 0.7035, 0.5315, 0.7424], ["O", 0.1206, 0.9699, 0.5459], ["O", 0.5783, 0.6705, 0.5153], ["O", 0.9071, 0.3054, 0.5168], ["O", 0.8391, 0.7243, 0.7653], ["Ge", 0.269, 0.6528, 0.866], ["Ge", 0.6736, 0.2558, 0.9061], ["Ge", 0.3091, 0.7361, 0.5622], ["O", 0.3977, 0.1727, 0.7783], ["O", 0.3683, 0.1544, 0.5384], ["O", 0.9969, 0.0001, 0.4671], ["O", 0.2784, 0.0954, 0.6106], ["O", 0.8291, 0.9437, 0.5941], ["O", 0.1283, 0.6151, 0.9922], ["Ge", 0.1587, 0.8978, 0.8719], ["Ge", 0.2893, 0.4235, 0.4689], ["O", 0.455, 0.3893, 0.8188], ["O", 0.547, 0.8792, 0.8658], ["O", 0.419, 0.1557, 0.8657], ["Ge", 0.1213, 0.1666, 0.8444], ["Ge", 0.843, 0.3752, 0.806], ["O", 0.0263, 0.09, 0.811], ["O", 0.3301, 0.7571, 0.4404], ["O", 0.4753, 0.2867, 0.6022], ["O", 0.7696, 0.5537, 0.9479], ["Ge", 0.2011, 0.6384, 0.7125], ["O", 0.1437, 0.1153, 0.9905], ["O", 0.6537, 0.1242, 0.4295], ["O", 0.6022, 0.5877, 0.6696], ["O", 0.4941, 0.9527, 0.4581], ["O", 0.217, 0.5533, 0.4841], ["O", 0.1351, 0.6151, 0.8415], ["O", 0.4021, 0.8551, 0.9868], ["Ge", 0.953, 0.7184, 0.6749], ["Ge", 0.7272, 0.5135, 0.6917], ["O", 0.4616, 0.8048, 0.6803], ["O", 0.9394, 0.8542, 0.7014], ["O", 0.4064, 0.9093, 0.7823], ["Ge", 0.6667, 0.6226, 0.4753], ["O", 0.136, 0.627, 0.4126], ["O", 0.1775, 0.6447, 0.5573], ["O", 0.1172, 0.5277, 0.7391], ["Ge", 0.9336, 0.0491, 0.6129], ["O", 0.2324, 0.7546, 0.7463], ["O", 0.8919, 0.5731, 0.6955], ["O", 0.5989, 0.2727, 0.5265], ["O", 0.3036, 0.4552, 0.9664], ["O", 0.1075, 0.6832, 0.6721], ["Ge", 0.5353, 0.7403, 0.8407], ["O", 0.7829, 0.8155, 0.9122], ["O", 0.8752, 0.9499, 0.9754], ["O", 0.2593, 0.7888, 0.8929], ["O", 0.6447, 0.7549, 0.5897], ["O", 0.0908, 0.479, 0.9106], ["Ge", 0.8686, 0.077, 0.8063], ["O", 0.254, 0.2778, 0.9097], ["Ge", 0.8963, 0.3057, 0.6523], ["O", 0.3709, 0.7095, 0.8252], ["O", 0.759, 0.7372, 0.4564], ["O", 0.2086, 0.2925, 0.4558], ["Ge", 0.6741, 0.6834, 0.7598], ["O", 0.2778, 0.8422, 0.6], ["Ge", 0.0221, 0.5268, 0.8658], ["O", 0.1987, 0.0516, 0.871], ["Ge", 0.8964, 0.9256, 0.9242], ["O", 0.9607, 0.1412, 0.572], ["Ge", 0.4836, 0.0438, 0.7702], ["O", 0.6854, 0.2677, 0.958], ["O", 0.8837, 0.8942, 0.4149], ["Ge", 0.5714, 0.6339, 0.5655], ["O", 0.9619, 0.7295, 0.9559], ["O", 0.8123, 0.315, 0.4477], ["Ge", 0.1052, 0.9283, 0.4956], ["Ge", 0.9354, 0.2244, 0.9132], ["O", 0.8854, 0.1471, 0.6524], ["O", 0.9755, 0.431, 0.8275], ["Ge", 0.9863, 0.4552, 0.7229], ["O", 0.7135, 0.4587, 0.8195], ["Ge", 0.5766, 0.9066, 0.6934], ["O", 0.5128, 0.6667, 0.7473], ["O", 0.6425, 0.1048, 0.8909], ["O", 0.5289, 0.0346, 0.7198], ["O", 0.7992, 0.9738, 0.8393], ["O", 0.8896, 0.0749, 0.9069], ["O", 0.1042, 0.1208, 0.4149], ["Ge", 0.8464, 0.6713, 0.9243], ["O", 0.0662, 0.9718, 0.6267], ["O", 0.3798, 0.4403, 0.427], ["Ge", 0.3572, 0.1574, 0.9158], ["O", 0.4498, 0.1879, 0.4594], ["O", 0.3357, 0.581, 0.6915], ["O", 0.8486, 0.7212, 0.6363], ["O", 0.3704, 0.8152, 0.522], ["Ge", 0.098, 0.6219, 0.5107], ["Ge", 0.1897, 0.9725, 0.5925], ["O", 0.8173, 0.3113, 0.8929], ["O", 0.5549, 0.6021, 0.8648], ["Ge", 0.3797, 0.2482, 0.8245]]}, "structure_after_r2scan": {"lattice_angstrom": [[10.99, 0.0, 0.0], [0.0, 10.99, 0.0], [0.0, 0.0, 33.63]], "sites_fractional": [["Si", 0.9925, 0.0033, 0.4139], ["Si", 0.1979, 0.2276, 0.4111], ["Si", 0.0169, 0.5298, 0.4066], ["Si", 0.2376, 0.7223, 0.4026], ["Si", 0.5009, 0.0815, 0.4268], ["Si", 0.734, 0.2271, 0.4063], ["Si", 0.4845, 0.5083, 0.4054], ["Si", 0.7809, 0.786, 0.409], ["Ge", 0.114, 0.3761, 0.3668], ["Si", 0.3693, 0.1323, 0.3722], ["Ge", 0.1215, 0.8781, 0.3719], ["Si", 0.378, 0.6291, 0.3612], ["Ge", 0.6162, 0.3721, 0.37], ["Si", 0.8762, 0.1233, 0.368], ["Ge", 0.6205, 0.8752, 0.3695], ["Si", 0.8716, 0.6333, 0.367], ["Si", 0.9943, 0.2471, 0.3262], ["Ge", 0.2522, 0.9996, 0.329], ["Si", 0.0017, 0.7534, 0.3273], ["Ge", 0.2489, 0.4966, 0.3254], ["Si", 0.4942, 0.2482, 0.3278], ["Ge", 0.7485, 0.0001, 0.3274], ["Si", 0.5031, 0.7548, 0.3251], ["Ge", 0.7476, 0.4988, 0.3281], ["Si", 0.1236, 0.1264, 0.2859], ["Si", 0.3764, 0.3736, 0.2859], ["Si", 0.1236, 0.6264, 0.2859], ["Si", 0.3764, 0.8736, 0.2859], ["Si", 0.6236, 0.1264, 0.2859], ["Si", 0.8764, 0.3736, 0.2859], ["Si", 0.6236, 0.6264, 0.2859], ["Si", 0.8764, 0.8736, 0.2859], ["Si", 0.9986, 0.0014, 0.246], ["Si", 0.2514, 0.2486, 0.246], ["Si", 0.9986, 0.5014, 0.246], ["Si", 0.2514, 0.7486, 0.246], ["Si", 0.4986, 0.0014, 0.246], ["Si", 0.7514, 0.2486, 0.246], ["Si", 0.4986, 0.5014, 0.246], ["Si", 0.7514, 0.7486, 0.246], ["Ge", 0.1236, 0.3736, 0.2052], ["Si", 0.3764, 0.1264, 0.2052], ["Ge", 0.1236, 0.8736, 0.2052], ["Si", 0.3764, 0.6264, 0.2052], ["Ge", 0.6236, 0.3736, 0.2052], ["Si", 0.8764, 0.1264, 0.2052], ["Ge", 0.6236, 0.8736, 0.2052], ["Si", 0.8764, 0.6264, 0.2052], ["Si", 0.9986, 0.2486, 0.1634], ["Ge", 0.2514, 0.0014, 0.1634], ["Si", 0.9986, 0.7486, 0.1634], ["Ge", 0.2514, 0.5014, 0.1634], ["Si", 0.4986, 0.2486, 0.1634], ["Ge", 0.7514, 0.0014, 0.1634], ["Si", 0.4986, 0.7486, 0.1634], ["Ge", 0.7514, 0.5014, 0.1634], ["Si", 0.1236, 0.1264, 0.1226], ["Si", 0.3764, 0.3736, 0.1226], ["Si", 0.1236, 0.6264, 0.1226], ["Si", 0.3764, 0.8736, 0.1226], ["Si", 0.6236, 0.1264, 0.1226], ["Si", 0.8764, 0.3736, 0.1226], ["Si", 0.6236, 0.6264, 0.1226], ["Si", 0.8764, 0.8736, 0.1226], ["Si", 0.0049, 0.9956, 0.0806], ["Si", 0.2579, 0.2428, 0.0815], ["Si", 0.9939, 0.4984, 0.0824], ["Si", 0.2471, 0.7532, 0.0821], ["Si", 0.4971, 0.0035, 0.0839], ["Si", 0.7497, 0.2552, 0.081], ["Si", 0.5011, 0.4947, 0.0823], ["Si", 0.7563, 0.7447, 0.085], ["Ge", 0.1155, 0.3606, 0.0448], ["Si", 0.3931, 0.129, 0.0385], ["Ge", 0.13, 0.8725, 0.0334], ["Si", 0.3778, 0.6276, 0.0465], ["Ge", 0.6141, 0.3695, 0.0349], ["Si", 0.8823, 0.1305, 0.0441], ["Ge", 0.6209, 0.8655, 0.0496], ["Si", 0.873, 0.6279, 0.0409], ["Si", 0.0336, 0.209, 0.0015], ["Ge", 0.2904, 0.9876, 0.9926], ["Si", 0.0229, 0.7104, 0.9979], ["Ge", 0.2339, 0.5092, 0.0114], ["Si", 0.5615, 0.2016, 0.9854], ["Ge", 0.7479, 0.9956, 0.012], ["Si", 0.4931, 0.7561, 0.0063], ["Ge", 0.7046, 0.5527, 0.9982], ["O", 0.7479, 0.5019, 0.4933], ["Ge", 0.8582, 0.4031, 0.4763], ["Ge", 0.5857, 0.3324, 0.5719], ["O", 0.7209, 0.262, 0.5878], ["Ge", 0.3595, 0.8765, 0.4715], ["O", 0.9358, 0.3634, 0.6034], ["O", 0.3245, 0.5235, 0.8954], ["O", 0.1981, 0.3573, 0.5684], ["O", 0.0077, 0.3531, 0.6844], ["O", 0.0167, 0.5231, 0.5355], ["O", 0.5901, 0.6647, 0.9835], ["O", 0.1335, 0.8207, 0.8235], ["O", 0.5942, 0.0213, 0.8084], ["O", 0.9712, 0.2733, 0.9623], ["Ge", 0.2661, 0.7981, 0.7962], ["O", 0.6608, 0.9179, 0.6591], ["O", 0.5727, 0.3429, 0.8879], ["O", 0.3928, 0.3943, 0.5042], ["Ge", 0.0983, 0.4824, 0.5873], ["O", 0.973, 0.483, 0.4511], ["O", 0.4245, 0.6566, 0.5812], ["O", 0.6162, 0.7384, 0.803], ["Ge", 0.8286, 0.8349, 0.7508], ["O", 0.6156, 0.0637, 0.9891], ["O", 0.5551, 0.5789, 0.4411], ["O", 0.2316, 0.9683, 0.4699], ["O", 0.8979, 0.5997, 0.8786], ["O", 0.2082, 0.2468, 0.8224], ["Ge", 0.632, 0.9822, 0.8576], ["O", 0.7516, 0.3609, 0.6697], ["Ge", 0.8647, 0.2747, 0.5649], ["O", 0.6805, 0.7942, 0.7274], ["O", 0.0626, 0.765, 0.4892], ["O", 0.2983, 0.0184, 0.9388], ["O", 0.822, 0.9847, 0.7656], ["O", 0.8897, 0.3702, 0.7574], ["O", 0.009, 0.9157, 0.8991], ["Ge", 0.4576, 0.6167, 0.6983], ["Ge", 0.7455, 0.8329, 0.6243], ["Ge", 0.5668, 0.4337, 0.8465], ["O", 0.0459, 0.1979, 0.8871], ["Ge", 0.2352, 0.4163, 0.9223], ["O", 0.6227, 0.4869, 0.576], ["Ge", 0.4486, 0.2447, 0.5027], ["O", 0.7784, 0.2081, 0.8082], ["O", 0.459, 0.2111, 0.9501], ["Ge", 0.3049, 0.2442, 0.5756], ["O", 0.6972, 0.5164, 0.7344], ["O", 0.1102, 0.9666, 0.5424], ["O", 0.5934, 0.6808, 0.518], ["O", 0.8966, 0.3123, 0.5164], ["O", 0.822, 0.6948, 0.7741], ["Ge", 0.2513, 0.6346, 0.8689], ["Ge", 0.6674, 0.234, 0.9088], ["Ge", 0.3252, 0.7649, 0.5621], ["O", 0.4068, 0.1656, 0.7801], ["O", 0.3499, 0.161, 0.5326], ["O", 0.988, 0.998, 0.4642], ["O", 0.2374, 0.1283, 0.6037], ["O", 0.8073, 0.9503, 0.5966], ["O", 0.1272, 0.61, 0.9884], ["Ge", 0.1391, 0.8813, 0.8736], ["Ge", 0.2844, 0.4259, 0.468], ["O", 0.4358, 0.3796, 0.8221], ["O", 0.544, 0.8529, 0.8713], ["O", 0.4143, 0.1392, 0.8658], ["Ge", 0.1124, 0.1408, 0.8451], ["Ge", 0.8292, 0.3587, 0.8053], ["O", 0.0064, 0.0822, 0.8114], ["O", 0.3254, 0.7534, 0.4408], ["O", 0.4469, 0.2983, 0.5952], ["O", 0.7741, 0.5412, 0.9493], ["Ge", 0.1887, 0.6278, 0.7172], ["O", 0.1349, 0.1116, 0.9909], ["O", 0.645, 0.1147, 0.4214], ["O", 0.5407, 0.5196, 0.6681], ["O", 0.4845, 0.9554, 0.4524], ["O", 0.2207, 0.5595, 0.4838], ["O", 0.1318, 0.5745, 0.841], ["O", 0.4027, 0.8512, 0.9849], ["Ge", 0.9559, 0.7166, 0.6809], ["Ge", 0.7034, 0.5156, 0.6799], ["O", 0.4593, 0.7708, 0.6809], ["O", 0.9366, 0.8396, 0.7132], ["O", 0.3671, 0.9157, 0.7936], ["Ge", 0.6624, 0.6233, 0.4759], ["O", 0.1298, 0.6234, 0.4137], ["O", 0.1899, 0.6864, 0.5554], ["O", 0.1079, 0.5173, 0.7439], ["Ge", 0.9228, 0.0496, 0.6109], ["O", 0.2349, 0.743, 0.7499], ["O", 0.9039, 0.5758, 0.6997], ["O", 0.5911, 0.2687, 0.5236], ["O", 0.2911, 0.4267, 0.9697], ["O", 0.1125, 0.6967, 0.677], ["Ge", 0.5258, 0.7207, 0.8433], ["O", 0.7813, 0.7991, 0.9111], ["O", 0.8442, 0.893, 0.9842], ["O", 0.2209, 0.7646, 0.8974], ["O", 0.6565, 0.7367, 0.5968], ["O", 0.0819, 0.453, 0.9115], ["Ge", 0.8484, 0.065, 0.8097], ["O", 0.2619, 0.2718, 0.9047], ["Ge", 0.8901, 0.3069, 0.6523], ["O", 0.3565, 0.6986, 0.8309], ["O", 0.7495, 0.7355, 0.4535], ["O", 0.2029, 0.2935, 0.4556], ["Ge", 0.6602, 0.6499, 0.7603], ["O", 0.2945, 0.8804, 0.5965], ["Ge", 0.0136, 0.4985, 0.8667], ["O", 0.2058, 0.0204, 0.8615], ["Ge", 0.8845, 0.9053, 0.9332], ["O", 0.9407, 0.1366, 0.5679], ["Ge", 0.4713, 0.0227, 0.776], ["O", 0.6757, 0.2653, 0.9595], ["O", 0.8806, 0.8901, 0.4112], ["Ge", 0.5757, 0.6355, 0.5675], ["O", 0.9683, 0.7294, 0.9516], ["O", 0.7996, 0.298, 0.4428], ["Ge", 0.0943, 0.9237, 0.493], ["Ge", 0.926, 0.1974, 0.9194], ["O", 0.8879, 0.1472, 0.6506], ["O", 0.9578, 0.3893, 0.8344], ["Ge", 0.9761, 0.4521, 0.7241], ["O", 0.6983, 0.4467, 0.816], ["Ge", 0.5675, 0.8725, 0.6981], ["O", 0.4985, 0.6364, 0.7482], ["O", 0.6198, 0.0842, 0.897], ["O", 0.5131, 0.9936, 0.7266], ["O", 0.7916, 0.9764, 0.8491], ["O", 0.8524, 0.0629, 0.9323], ["O", 0.101, 0.1202, 0.4135], ["Ge", 0.8456, 0.6572, 0.9238], ["O", 0.0557, 0.968, 0.6217], ["O", 0.3655, 0.4388, 0.4234], ["Ge", 0.3571, 0.1482, 0.916], ["O", 0.4506, 0.1929, 0.4548], ["O", 0.3112, 0.559, 0.6948], ["O", 0.869, 0.7407, 0.6389], ["O", 0.3897, 0.8316, 0.5199], ["Ge", 0.1105, 0.631, 0.5133], ["Ge", 0.1789, 0.9872, 0.5889], ["O", 0.8131, 0.2733, 0.8921], ["O", 0.5496, 0.5818, 0.866], ["Ge", 0.3677, 0.2342, 0.826]]}, "definitions": "The barrier for holes is the channel's valence edge less the insulator's, and that for electrons is the insulator's conduction edge less the channel's. By our own rule, the glass's valence edge passes over one filled level for every 20 anions, which in oxides usually puts it 0.2 to 0.7 eV under the highest, and with nitrogen can put it further. Its conduction edge passes over up to as many empty levels that are spread over fewer than ten atoms.", "run_times": ["r²SCAN and HSE06 on the channel's crystal in our DFT code (8 atoms): 120 s on 16 vCPUs (Intel Xeon).", "melt, quench and vibrations of the glass with PET-MAD, 6 runs (114 atoms): 2,234 to 2,953 s each on 4 vCPUs (AMD EPYC).", "r²SCAN relaxation of the glass in our DFT code, 6 runs (114 atoms): 148 to 634 s each on 16 vCPUs (AMD EPYC, Intel Xeon).", "levels of the glass in our DFT code, once with HSE06 and twice with dielectric-dependent PBE0, 6 runs (114 atoms): 408 to 4,064 s each on 16 vCPUs (AMD EPYC, Intel Xeon).", "melt and quench of the insulator on the channel with PET-MAD, 10 runs (233 atoms): 774 to 1,993 s each on 16 vCPUs (AMD EPYC, Intel Xeon).", "r²SCAN relaxation of the stack in our DFT code, 10 runs (233 atoms): 230 to 455 s each on 16 vCPUs (AMD EPYC, Intel Xeon)."]}